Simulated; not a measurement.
{"formula": "Cu4NiS4", "space_group": "I-42m", "property": "plasma frequency and Fermi velocity", "method": {"name": "r²SCAN", "program": "The DFT code and BoltzTraP2 26.3.1", "known_error": "In our tests on 28 metals, its plasma frequencies missed the measured ones by 13% in the median and were mostly too high, most of all in the magnets Fe and FeSn, at 1.7 and 2.6 times the measured."}, "notes": ["BoltzTraP2 interpolated the bands from 192 irreducible k-points. The sums over the Fermi surface are at 300 K, without spin–orbit coupling. The plasma frequency is Drude's, unscreened. All electrons are taken to have one mean free path λ, which isn't calculated. Correlations that make electrons heavier are left out.", "These are the figures of the magnetic order that is given, and can change much with that order.", "The remaining notes are on the crystal's structure and ground state.", "r²SCAN can give a metal moments that are too large, or that the real one lacks, and can choose the wrong order."], "values": {"plasma_frequency_eV": 2.19, "rms_fermi_velocity_1e5_m_per_s": 2.2, "resistivity_times_mean_free_path_1e-16_ohm_m2": 26.0, "lowest_plasma_frequency_eV": 1.95, "highest_plasma_frequency_eV": 2.3, "resistivity_times_mean_free_path_along_best_axis_1e-16_ohm_m2": 23.3, "resistivity_times_mean_free_path_along_worst_axis_1e-16_ohm_m2": 33.6}, "structure": {"cell": {"a": 5.278, "c": 10.484}, "sites": [["Cu", "4c", 0, 0.5, 0], ["Cu", "4e", 0, 0, 0.2532], ["Ni", "2a", 0, 0, 0], ["S", "8i", 0.2471, 0.2471, 0.1253]], "relaxed_in": "r²SCAN", "starting_structure": "a calculated one from the Alexandria database"}, "ground_state": {"method": "r²SCAN", "program": "dft", "energy_above_hull_meV_per_atom": 35, "magnetic_order": "antiferromagnetic"}, "notes_on_the_results": {"notes": ["The plasma frequency is 2.30 eV in the ab plane and 1.95 along c, with a root mean square of 2.19. On their own k-mesh, these sums have 0.62 states per eV and atom at the Fermi level.", "The resistivity times λ is 23.3 × 10⁻¹⁶ Ω m² in the ab plane and 33.6 along c, with a harmonic mean of 26.0."]}, "run_times": {"this_property": ["r²SCAN single point with band energies, 5 runs (18 atoms, 300 k-points, spin-polarised): from 36 s (bands at 40 k-points) to 2.2 min (bands at 320 k-points) on 16 vCPUs (AMD EPYC), summing to 7.4 min.", "BoltzTraP2, band interpolation and Boltzmann transport, 3 runs (18 atoms, 24 bands): from 4 s (40 irreducible k-points) to 5 s (192 irreducible k-points) on 4 vCPUs (AMD EPYC), summing to 14 s.", "Together these used 2.0 vCPU-hours."]}}